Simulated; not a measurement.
{"title": "A matched pair for the selective deposition of TiO₂: Ti(NMe₂)₄, with no inhibitor, on oxidised Cu and on SiO₂", "precursor": "Ti(NMe₂)₄ [tetrakis(dimethylamido)titanium]", "series": ["Selective deposition: Ti(NMe₂)₄ [tetrakis(dimethylamido)titanium], with no inhibitor, on two surfaces. The first is each member in turn, and the second is amorphous SiO₂ with 4.1 OH per nm²", "Selective deposition: each precursor, with no inhibitor, on two surfaces. The first is Cu₂O(100) with 5.6 bridging OH per nm² (a model of copper's native oxide), and the second is amorphous SiO₂ with 4.1 OH per nm²"], "method": "Plane-wave PAW DFT, on periodic slabs. Learned potentials quenched any glass and proposed the poses and paths, and r²SCAN+rVV10 refined the lowest, so it gives the structures, bond lengths and charges. The other functionals' energies are single points on those structures, with hybrids only where the slab has a gap. A lower pose or path may exist, and only a few sorts of first reaction were searched.", "known_errors": "Such calculations failed our test of whether they predict a measured selectivity. A kinetic rule, which we fixed beforehand, turned their energies into a call of growth on one surface, on the other, or with no selectivity. It was right for 22 of 50 published cases (44%), where always saying “no selectivity” is right for 25. Of the 25 selective cases it got 6 and had 3 backwards, and it called 9 of the other 25 selective. Where all the functionals agreed it was right for 19 of 38. On 24 further cases it got 11, as does that same guess. This tests the slabs, the energies and that rule together, and says nothing of any one energy's accuracy. The simpler comparisons of rates that are given here weren't tested themselves, and neither they nor the methods' agreement should be read as a forecast of whether or where a film grows. Each surface is one small, ideal patch, which is taken to stay as it is. A rate is that of the most reactive site that was found, however scarce, so a face with few such sites can seem as reactive as one with many. Steps, grain boundaries, dirt, later reactions, the precursor's decomposition in the gas and the growth of nuclei are left out, so a ratio of first steps' rates isn't a film's selectivity. This method's transition states missed our check against measurements: r²SCAN+rVV10 put 18 of 19, mostly of small molecules on silicon and metals, lower against the gas than experiments do, and was off by 0.38 eV on average (76% of their mean size, or 3.7 decades in a rate at 250 °C), and rev-vdW-DF2 by 0.30 eV (59%). A second check judged r²SCAN+rVV10's mean errors by pass marks that we fixed beforehand. Its measurements are mostly of small molecules, and its desorptions mostly of weakly bound ones, near 200 K. The 55 free-energy barriers to desorption from metals were 22% off, mostly too high, which passes, but is no better than guessing one value for all (rev-vdW-DF2 was 30% off, mostly too low, and misses). Without Au and Ag r²SCAN+rVV10's error is 32%, which would miss. The 31 on bare oxides and graphite were 18% off, which passes (rev-vdW-DF2 was 29% off, and misses). The 20 prefactors of desorption were 1.5 decades off, mostly too high, which only just passes, but is no better than guessing one value for all. The 16 free-energy barriers to a first reaction on metals were 26% off, mostly too low, which misses (rev-vdW-DF2 was 26% off, mostly too low, and misses). The 14 free-energy barriers to a layer's decomposition on metals were 51% off, mostly too high, which misses, and is no better than guessing one value for all (rev-vdW-DF2 was 50% off, and misses). The worst was four times too high, in a perfect layer that left its fragments no free site, and 3 more layers gave no value. The 10 chances that a precursor reacts at a collision were 4.2 decades off, too high in 8, which misses, and is no better than guessing one value for all (rev-vdW-DF2 was 4.0 decades off, too high in 8, and misses). About half of those references are our estimates from the dose that saturates a face, whereas the calculation is for its best site. The 12 chances that H₂ or CH₄ reacts at a collision with a metal were 1.6 decades off, too high in 12, which passes (rev-vdW-DF2 was 1.0 decades off, too high in 10, and passes). The 43 full layers' densities were 27% off, which misses. On metals the outcome was right for 42 of 43 molecules that react on heating, and 18 of 27 that leave whole, which misses. Another 5 of its slowest cases hadn't ended. No rate was checked for a precursor of Mo, Ru or Hf, on a native oxide, or for any precursor on a layer. The SiO₂ slab isn't in its lowest form. The values here count from the slab as it was prepared, unless they say otherwise.", "definitions": "Energies are electronic ones, in eV, with no zero-point term. A binding energy, a top and a reaction energy count from the surface and the molecule apart, and are negative where they lie lower. A reaction's top is its highest saddle, or what stands in for one, and its products may lie higher still. Its barrier is that top above the whole molecule's bound state, as it's given. No barrier was searched between that state and the gas or a path's start, so the desorption barrier is taken as the binding's size. A reaction's values are those of the site where its path was followed, and its product may lie lower at another. A table of the fastest reaction's rates takes each method's own fastest at each temperature. A star marks what is bound to the surface, and ·H a molecule or ligand that has taken up a hydrogen.", "rates": {"about": "Rates are by transition-state theory, from each named method's energies on r²SCAN+rVV10's structures, with a value for each temperature. The spread is the range of the methods' logarithms. rev-vdW-DF2 and optB88-vdW are close kin, so their agreement shows little. Gases are ideal, with their translation, rigid rotation, symmetry number and spin. Calculated vibrations are r²SCAN+rVV10's harmonic ones, of the whole molecule and of the surface's light atoms that it engages. A small imaginary one counts as real, and any under 50 cm⁻¹ is raised to that. Estimated vibrations come from a rule of ours, which turns a gas's rigid motions into soft vibrations and is fitted to calculated ones, so their prefactors are only typical ones. On 919 calculated states, most of them outside that fit, it misses the free energy's thermal part by 12% on average (about 13-fold in a rate at 280 °C), and by far more with bulky ligands, so it's shifted to match a like calculated state where there is one. Every site is taken to cover 0.2 nm², to match the calculated one, to ignore its neighbours and to trap each molecule that strikes it while it's empty. Desorption follows from that by detailed balance. “At once” marks a constant over kT/h, about 10¹³ s⁻¹, where this theory fails and no spread is given. A reaction's rate is how fast an unreacted site is converted for good, if that were its only reaction. A product can fall back until its by-product leaves, or until a further step uses it up, which is assumed to take a second. Only the time that a site spends unreacted is counted, so a rate can exceed that step's. The rate includes the wait for a molecule, so it can't exceed the collisions, and methods that all reach that limit may still differ on the barrier. Tunnelling, other conformers and a weakly bound molecule's free gliding are left out, so the spread isn't the whole error. These are single steps on an ideal face, and not rates of growth.", "celsius": [150, 250, 350], "pressures_Pa": {"precursor": 10}}, "surfaces": {"oxidised Cu": {"is": "Cu₂O(100) with 5.6 bridging OH per nm² (a model of copper's native oxide)", "note": "A real native oxide is disordered, can have Cu(II) at its top, and has the metal beneath it. This slab has none of those, and no Cu that lacks a bond.", "slab's_band_edges_from_the_vacuum_eV": {"r²SCAN+rVV10": {"highest_filled": -4.16, "lowest_empty": -3.0}, "HSE06-D3(BJ)": {"highest_filled": -4.9, "lowest_empty": -2.51}}}, "SiO₂": {"is": "amorphous SiO₂ with 4.1 OH per nm²", "note": "This is one patch of 1.5 nm² of one glass, whose sites differ from each other and from other patches'. It has strained small rings, and hollows about 5 Å deep.", "slab's_band_edges_from_the_vacuum_eV": {"r²SCAN+rVV10": {"highest_filled": -8.15, "lowest_empty": -1.93}, "HSE06-D3(BJ)": {"highest_filled": -9.09, "lowest_empty": -1.75}}}}, "precursor_on_the_clean_surfaces": {"oxidised Cu": {"cell": "1.43 nm², 120 atoms before the gas, 1×1 k-points and 540 eV", "whole_molecule": {"held_by": "1 hydrogen bond between its N and the face's H", "shortest_distances_Å": {"its N to the face's H": 1.77}, "bader_charge_of_the_bound_molecule_e": 0.02, "binding_energy_eV": {"r²SCAN+rVV10": -1.15, "rev-vdW-DF2": -0.9, "optB88-vdW": -1.19, "HSE06-D3(BJ)": -1.24, "spread": "0.34 eV (30%)"}, "vibrations": "calculated", "desorption": {"log10_rate_constant_per_second": {"r²SCAN+rVV10": [6.1, 8.6, 10.2], "rev-vdW-DF2": [9.2, 11.0, 12.3], "optB88-vdW": [5.6, 8.2, 9.9], "HSE06-D3(BJ)": [5.0, 7.7, 9.5], "spread": [4.2, 3.3, 2.8]}}}, "fastest_reaction_by_r²SCAN+rVV10_at_250_C": {"equation": "O–H* + Ti(NMe₂)₄ → O–Ti(NMe₂)₃* + HNMe₂", "sort": "exchange of its NMe₂ with the face's O–H", "lengths_at_its_top_Å": {"O–H, parting": 1.12, "H–N, forming": 1.41, "Ti–O, forming": 2.36}, "barrier_eV": {"r²SCAN+rVV10": 0.17, "rev-vdW-DF2": 0.25, "optB88-vdW": 0.25, "HSE06-D3(BJ)": 0.28, "spread": "0.11 eV (65%)"}, "top_eV": {"r²SCAN+rVV10": -0.98, "rev-vdW-DF2": -0.65, "optB88-vdW": -0.94, "HSE06-D3(BJ)": -0.96, "spread": "0.33 eV (34%)"}, "reaction_energy_with_the_by_product_in_the_gas_eV": {"r²SCAN+rVV10": -1.67, "rev-vdW-DF2": -1.39, "optB88-vdW": -1.62, "HSE06-D3(BJ)": -1.82, "spread": "0.43 eV (26%)"}, "vibrations": "calculated"}, "other_reactions": [{"equation": "Ti(NMe₂)₄ → Ti(NMe₂)₃* + NMe₂*, with further changes of bonds", "r²SCAN+rVV10": {"top_eV": -0.58, "reaction_energy_eV": -2.04}, "notes_on_the_results": {"doubts": ["Bonds other than its own changed too, and the energies include that."]}}]}, "SiO₂": {"cell": "1.45 nm², 101 atoms before the gas, 1×1 k-points and 540 eV", "whole_molecule": {"held_by": "2 hydrogen bonds between its N and the face's H", "shortest_distances_Å": {"its N to the face's H": 1.61}, "bader_charge_of_the_bound_molecule_e": 0.18, "binding_energy_eV": {"r²SCAN+rVV10": -1.29, "rev-vdW-DF2": -1.15, "optB88-vdW": -1.47, "HSE06-D3(BJ)": -1.28, "ωB97M-V": -1.2, "spread": "0.32 eV (25%)"}, "vibrations": "calculated", "desorption": {"log10_rate_constant_per_second": {"r²SCAN+rVV10": [5.9, 8.7, 10.6], "rev-vdW-DF2": [7.6, 10.0, 11.7], "optB88-vdW": [3.8, 7.0, 9.1], "HSE06-D3(BJ)": [6.0, 8.8, 10.6], "ωB97M-V": [7.1, 9.6, 11.3], "spread": [3.8, 3.0, 2.6]}}}, "fastest_reaction_by_r²SCAN+rVV10_at_250_C": {"equation": "O–H* + Ti(NMe₂)₄ → O–Ti(NMe₂)₃* + HNMe₂", "doubts": ["Some of these results are doubtful; see the notes after them."], "sort": "exchange of its NMe₂ with the face's O–H", "lengths_at_its_top_Å": {"O–H, parting": 1.6, "H–N, forming": 1.05, "Ti–O, forming": 2.54}, "barrier_eV": "Its top lies below the bound state that is given.", "top_eV": {"r²SCAN+rVV10": -1.36, "rev-vdW-DF2": -1.2, "optB88-vdW": -1.65, "HSE06-D3(BJ)": -1.33, "ωB97M-V": -1.34, "spread": "0.45 eV (33%)"}, "reaction_energy_with_the_by_product_in_the_gas_eV": {"r²SCAN+rVV10": -1.5, "rev-vdW-DF2": -1.35, "optB88-vdW": -1.66, "HSE06-D3(BJ)": -1.55, "ωB97M-V": -1.51, "spread": "0.31 eV (21%)"}, "vibrations": "calculated and estimated", "notes_on_the_results": {"doubts": ["Its top has no imaginary vibration among the atoms that were moved, so it's very flat, or needs more of the face to move.", "One of its bonds parts where no saddle was located, so its saddle is that of another stage.", "Its saddle is very loose, or another motion's."]}}}}, "comparison": {"about": "These are calculated steps on ideal slabs, and no forecast of whether or where a film grows, even where the methods agree. A rule that we built on such steps called 22 of 50 published cases of selective deposition rightly (44%), where always saying “no selectivity” gets 25. What follows comes from the same states as the rates above. The precursor's uptake is how often an empty site gains it for at least a second. Where the bound molecule stays that long, every collision is assumed to count, less any that a calculated saddle before that state turns back. Otherwise it's the collisions times the chance of its likeliest reaction that leaves its central atom there. It has a range where a product can fall back or carry that atom off, or where the whole molecule, if it ignored its neighbours, would fill most sites but leaves within a second, as the further step that uses that state up takes a second or no time. Where r²SCAN+rVV10 has a by-product leave within that second, its calculated exit is the further step, and gives no range.", "log10_of_the_precursor's_uptake_on_oxidised Cu_over_that_on_SiO₂": {"r²SCAN+rVV10": [0.0, 0.0, 0.1], "rev-vdW-DF2": [-0.8, -1.7, -1.3], "optB88-vdW": [0.0, -0.1, -0.8], "HSE06-D3(BJ)": [0.0, 0.0, 0.1], "spread": [0.8, 1.7, 1.4]}, "at_250_C": "By r²SCAN+rVV10, on oxidised Cu the precursor is taken up by reacting (O–H* + Ti(NMe₂)₄ → O–Ti(NMe₂)₃* + HNMe₂), at about 10^4 s⁻¹. On SiO₂ the precursor is taken up by reacting (O–H* + Ti(NMe₂)₄ → O–Ti(NMe₂)₃* + HNMe₂), at about 10^4 s⁻¹. On SiO₂ part of that reaction's way has no calculated top, so the rate may be too high. Its calculated uptake is within tenfold on the two by r²SCAN+rVV10, optB88-vdW and HSE06-D3(BJ), but at least tenfold faster on SiO₂ by rev-vdW-DF2. It's over 1 s⁻¹ on both by all 4 methods."}, "run_times": {"about": "Measured hours of all the calculations that this pair draws on, most of which other records share. A card is a GPU.", "programs": ["dft", "dft", "PET-MAD-S 1.6.0", "simple-dftd3 1.7"], "r²SCAN+rVV10": {"core_hours": 435.79}, "rev-vdW-DF2": {"core_hours": 8.02}, "optB88-vdW": {"core_hours": 12.15}, "HSE06-D3(BJ)": {"core_hours": 63.23, "card_hours": 0.04}, "ωB97M-V": {"core_hours": 4.66, "card_hours": 0.06}, "searches, and other runs": {"core_hours": 140.62, "card_hours": 0.13}}}